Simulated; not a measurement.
{"formula": "ZrFe2", "space_group": "Fd-3m", "property": "relaxed structure and ground state", "method": {"name": "B3LYP", "program": "dft", "in_general": "The crystal is relaxed with density functional theory in a plane-wave PAW code, using B3LYP, a hybrid functional that was fitted to molecules, with a fifth of exact exchange, with spin. DFT starts from a learned potential's guess (PET-MAD or PET-OMat) where that lies near the starting structure, and from the starting structure too where the guess goes far. A few collinear magnetic orders are tried wherever a moment survives, and the relaxation keeps the starting symmetry unless such an order lowers it. All this is at 0 K, for perfectly ordered crystals, without zero-point energy, spin–orbit coupling, a Hubbard U or long-range dispersion forces. Here r²SCAN relaxes each crystal first and searches its magnetic orders. B3LYP then relaxes it again on a coarser k-mesh, and its energy is corrected to the usual mesh by the change that r²SCAN shows between the two. In HSE06, where we tested it, that leaves an error of about 2 meV per atom in an insulator, and up to 20 in a metal. Where both functionals give a crystal no moments and a gap of over 0.15 eV, and r²SCAN shows that the coarser mesh displaces its structure, that is corrected in the same way.", "caveats": ["In a magnetic alloy or element, B3LYP has several states of the d orbitals, and one of lower symmetry may lie below this one. In our tests in HSE06 one did in four of eight such metals, by 0.04 to 0.21 eV per atom. Opposed spins can themselves lower the symmetry and reach such a state, so the difference between the two orders may be off by as much."]}, "notes": ["In a magnetic alloy or element, B3LYP has several states of the d orbitals, and one of lower symmetry may lie below this one. In our tests in HSE06 one did in four of eight such metals, by 0.04 to 0.21 eV per atom. Opposed spins can themselves lower the symmetry and reach such a state, so the difference between the two orders may be off by as much.", "B3LYP began from r²SCAN's result, and ran on a coarser k-mesh. Its energy is corrected to the usual mesh by the change that r²SCAN shows between the two, which in a metal leaves it uncertain by 5 to 20 meV per atom."], "values": {"volume_Å3_per_atom": 15.83, "density_g_per_cm3": 7.1, "formation_energy_eV_per_atom": -0.14, "band_gap_eV": 0.0, "magnetic_order": "ferrimagnetic", "net_spin_moment_μB_per_formula_unit": 4.01, "largest_atomic_spin_moment_μB": 2.85}, "structure": {"origin_choice": 2, "cell": {"a": 7.242}, "sites": [["Zr", "8a", 0.125, 0.125, 0.125], ["Fe", "16d", 0.5, 0.5, 0.5]], "relaxed_in": "B3LYP", "starting_structure": "a measured one from the Crystallography Open Database", "before_relaxation": {"space_group": "Fd-3m", "origin_choice": 2, "cell": {"a": 7.087}, "sites": [["Zr", "8a", 0.125, 0.125, 0.125], ["Fe", "16d", 0.5, 0.5, 0.5]]}}, "measured": ["Measured at an unlisted temperature: a = 7.087 Å (Brückner et al., Physica Status Solidi 23, 475, 1967; COD 1523305). The relaxed volume is 6.7% larger."], "notes_on_the_results": {"notes": ["Relaxed ZrFe₂: space group Fd-3m, 6 atoms in the primitive cell, 15.83 Å³ per atom, 7.10 g/cm³", "Neighbours: Zr has 12 Fe at 3.00 Å and 4 Zr at 3.14 Å. Fe has 6 Fe at 2.56 Å and 6 Zr at 3.00 Å [icosahedron].", "Formation energy: −0.140 eV per atom, from hcp Zr (space group P6_3/mmc) and ferromagnetic bcc Fe (space group Im-3m).", "Magnetism: ferrimagnetic, with a net moment of 4.01 μB per formula unit (μ₀M = 0.984 T). The moments within atomic spheres, whose radii are about 0.4 of each atom's shortest bond and so grow with it, are Zr −0.86, Fe 2.85 μB. r²SCAN searched the magnetic orders from seven collinear starts, and its best with opposed spins was then relaxed in B3LYP too. In B3LYP that lies 148 meV per Fe above parallel spins, give or take 30 on these k-meshes. In r²SCAN itself, the best order with opposed spins lies 151 meV per Fe above parallel spins.", "r²SCAN had relaxed the crystal to 14.92 Å³ per atom.", "Band gap (B3LYP): none, so it is a metal."]}, "run_times": {"this_calculation": ["r²SCAN single point, 2 runs (6 atoms, spin-polarised): 13 s (5×5×5 k-mesh) and 16 s (7×7×7 k-mesh, light settings) on 4 vCPUs (AMD EPYC).", "r²SCAN relaxation (6 atoms, 432 k-points, spin-polarised, 5 steps): 20 s on 4 vCPUs (AMD EPYC).", "r²SCAN relaxation, 3 runs (12 atoms, spin-polarised): from 12 s (256 k-points, 5 steps) to 37 s (216 k-points, 7 steps) on 16 vCPUs, summing to 62 s.", "r²SCAN single point, 12 runs: from 7 s (6 atoms, 128 k-points, spin-polarised) to 52 s (12 atoms, 216 k-points, spin-polarised, light settings) on 4 vCPUs (AMD EPYC), summing to 4.2 min.", "r²SCAN single point, 2 runs (12 atoms, 500 k-points, spin-polarised): 10 to 17 s each on 16 vCPUs.", "B3LYP single point, 4 runs (spin-polarised): from 28 s (6 atoms, 128 k-points) to 13 min (12 atoms, 64 k-points) on 16 vCPUs, summing to 21 min.", "B3LYP relaxation (6 atoms, 128 k-points, spin-polarised, 4 steps): 2.6 min on 16 vCPUs (Intel Xeon).", "B3LYP relaxation (12 atoms, 64 k-points, spin-polarised, 13 steps): 4.0 min on 16 vCPUs (AMD EPYC).", "Together these used 8.1 vCPU-hours."]}}